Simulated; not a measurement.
{"formula": "Sc11Nb3O24", "space_group": "P1", "property": "point defect", "of": {"defect": "Nb on Sc's site", "site": ["Sc", "1a", 0.5118, 0.5088, 0.4986]}, "method": {"name": "HSE06 supercell at one k-point, with the atoms held where r²SCAN left them after a search in PBEsol, and corrected for its size", "program": "VASP 6.6.1, with our DFT code for the band gap and the permittivities, and pydefect 0.10.1 for the correction"}, "notes": ["Where Nb has a partly filled d or f shell, its levels are less sure, since its structures and spins come from semilocal functionals, and a hybrid too can misplace such a shell.", "Only the nearest neighbours are listed, so longer bonds may be left out.", "In such a compound of Nb, HSE06's gap may be too wide as well as too narrow, and the levels' depths err with it.", "The remaining notes are on the crystal's structure and ground state.", "In a wide-gap oxide of Ti, V, Nb, Ta, Mo or W, the gap in r²SCAN is typically 0 to 15% below the measured edge of absorption, by our tests."], "caution": "Some of these results are doubtful; see the notes after them.", "structure": {"cell": {"a": 6.071, "b": 6.115, "c": 23.563, "alpha": 92.93, "beta": 92.93, "gamma": 99.26}, "sites": [["Sc", "1a", 0, 0, 0], ["Sc", "1a", 0.0055, 0.8263, 0.1546], ["Sc", "1a", 0.0232, 0.6618, 0.3032], ["Sc", "1a", 0.0427, 0.3941, 0.5692], ["Sc", "1a", 0.0479, 0.1536, 0.8674], ["Sc", "1a", 0.2276, 0.7498, 0.687], ["Sc", "1a", 0.234, 0.5146, 0.9823], ["Sc", "1a", 0.2733, 0.8998, 0.5533], ["Sc", "1a", 0.2733, 0.4138, 0.1175], ["Sc", "1a", 0.3013, 0.6387, 0.8267], ["Sc", "1a", 0.477, 0.0064, 0.9364], ["Sc", "1a", 0.4869, 0.7766, 0.2312], ["Sc", "1a", 0.5118, 0.5088, 0.4986], ["Sc", "1a", 0.5145, 0.1569, 0.8043], ["Sc", "1a", 0.5517, 0.6571, 0.3664], ["Sc", "1a", 0.7315, 0.2608, 0.1857], ["Sc", "1a", 0.7381, 0.0229, 0.4815], ["Sc", "1a", 0.7719, 0.4114, 0.0548], ["Sc", "1a", 0.8048, 0.1451, 0.326], ["Sc", "1a", 0.8108, 0.91, 0.6149], ["Sc", "1a", 0.9805, 0.5099, 0.4354], ["Sc", "1a", 0.9827, 0.2716, 0.7312], ["Nb", "1a", 0.2561, 0.2452, 0.2491], ["Nb", "1a", 0.2724, 0.0849, 0.404], ["Nb", "1a", 0.5113, 0.3189, 0.6517], ["Nb", "1a", 0.5437, 0.8928, 0.0755], ["Nb", "1a", 0.7535, 0.7491, 0.7492], ["Nb", "1a", 0.7675, 0.5817, 0.9041], ["O", "1a", 0.0245, 0.6197, 0.7584], ["O", "1a", 0.0499, 0.5076, 0.8791], ["O", "1a", 0.0536, 0.7042, 0.608], ["O", "1a", 0.0845, 0.3039, 0.0453], ["O", "1a", 0.1282, 0.1694, 0.172], ["O", "1a", 0.1532, 0.1177, 0.3217], ["O", "1a", 0.1628, 0.7614, 0.3865], ["O", "1a", 0.1593, 0.8335, 0.2342], ["O", "1a", 0.1938, 0.6028, 0.5061], ["O", "1a", 0.2252, 0.2024, 0.946], ["O", "1a", 0.2327, 0.407, 0.6796], ["O", "1a", 0.2357, 0.3003, 0.7982], ["O", "1a", 0.2945, 0.865, 0.0103], ["O", "1a", 0.2966, 0.9541, 0.8564], ["O", "1a", 0.3054, 0.7625, 0.1238], ["O", "1a", 0.3386, 0.536, 0.2941], ["O", "1a", 0.3734, 0.4078, 0.4135], ["O", "1a", 0.388, 0.0683, 0.4811], ["O", "1a", 0.4028, 0.0089, 0.6422], ["O", "1a", 0.4027, 0.3687, 0.5769], ["O", "1a", 0.4438, 0.8414, 0.7572], ["O", "1a", 0.4663, 0.6496, 0.9218], ["O", "1a", 0.4731, 0.4564, 0.1962], ["O", "1a", 0.4883, 0.555, 0.0481], ["O", "1a", 0.5304, 0.1952, 0.1043], ["O", "1a", 0.5327, 0.1291, 0.2585], ["O", "1a", 0.5559, 0.0115, 0.3788], ["O", "1a", 0.5919, 0.8156, 0.5481], ["O", "1a", 0.6299, 0.6677, 0.6707], ["O", "1a", 0.6456, 0.3273, 0.7331], ["O", "1a", 0.6525, 0.6142, 0.822], ["O", "1a", 0.6539, 0.2591, 0.8876], ["O", "1a", 0.6823, 0.0989, 0.0081], ["O", "1a", 0.6976, 0.9175, 0.1693], ["O", "1a", 0.7291, 0.71, 0.446], ["O", "1a", 0.7413, 0.8057, 0.296], ["O", "1a", 0.791, 0.3635, 0.505], ["O", "1a", 0.8019, 0.4606, 0.3561], ["O", "1a", 0.8102, 0.2613, 0.632], ["O", "1a", 0.8316, 0.0376, 0.7946], ["O", "1a", 0.852, 0.8461, 0.0719], ["O", "1a", 0.8632, 0.9067, 0.9145], ["O", "1a", 0.8897, 0.568, 0.9808], ["O", "1a", 0.9134, 0.488, 0.1365], ["O", "1a", 0.9455, 0.3479, 0.2563], ["O", "1a", 0.9725, 0.1528, 0.421], ["O", "1a", 0.9734, 0.9499, 0.6994], ["O", "1a", 0.998, 0.0534, 0.5482]], "relaxed_in": "r²SCAN", "starting_structure": "a calculated one from the Materials Project"}, "values": {"host_band_gap_eV": 4.52, "stable_charges": null, "transition_levels": [{"charges": "+2/+1", "above_valence_band_eV": null, "below_conduction_band_eV": null}, {"charges": "+1/0", "above_valence_band_eV": null, "below_conduction_band_eV": null}]}, "ground_state": {"method": "r²SCAN", "program": "our DFT code", "energy_above_hull_meV_per_atom": 12, "magnetic_order": "none"}, "notes_on_the_results": {"notes": ["Charges from +2 to 0 were calculated, in a supercell of 228 atoms whose images lie 9.3 Å apart. There, at one mean-value k-point, away from Γ, VASP relaxed twelve defect structures with PBEsol, and then, with r²SCAN, the best at each charge that the defect held. A relaxation stops, often at its first step in the second functional, once it is predicted to gain under 4 meV more in the first or 8 meV in the second, and that gain is counted. One that runs out of steps may have up to 50 meV left. The size correction (after Kumagai and Oba) uses a static permittivity of 24 to 32 by axis. Of three sites it is on the one that is lowest at a charge of +2, by 0.26 and 0.61 eV in PBEsol. Its other charges were started only there, and on another site its levels may differ. Of the 22 sites that Sc has, only three were calculated.", "VASP then ran HSE06 on two of the defect's structures and on the perfect cell, with the atoms held. Those are the states that were stable in r²SCAN or might become so, with any other spin that lay lowest in PBEsol but that neither of the two could hold, and the hybrid hasn't tested any other charge. The valence-band top is the perfect cell's highest level, moved by r²SCAN's step from its k-point to the true top, and the gap of 4.5 eV is HSE06's by our DFT code.", "The study in r²SCAN has these doubts. An electron traps itself beside it by 0.72 eV, and in the perfect crystal by 0.71 eV, so the defect hardly binds it, and the energy and levels at a charge of +1 aren't counted. The hybrid ran only on its structures, so a level beside a charge of +1 isn't settled here either.", "As the Fermi level rises through the gap, the defect's charge seems to go from +2 to +1, then 0. (+2/+1) isn't settled, and came out 3.76 eV above the valence-band top and 0.76 eV below the conduction-band bottom. (+1/0) isn't settled: at a charge of 0, a further electron may well be held like the one before it, but this method can't show by how much. It isn't known whether the defect can turn negative.", "Counting from the valence-band top, the study from r²SCAN's energies, in the same gap, has (+2/+1) at 3.80 eV; (+1/0) not settled. That study's energy at a charge of +1 isn't plain r²SCAN's, whose self-interaction tends to spread a carrier. The trapped electron's energy is taken from its orbital, as calculated in the same structure without that carrier. Not all of that study's levels are settled.", "At a charge of +2, it has 6 O at 1.95 to 2.09 Å, where Sc had 6 O at 2.04 to 2.16 Å. At a charge of +1, with one unpaired electron and 89% of the atoms' spin on one Nb, it has 7 O at 2.02 to 2.43 Å, where Sc had 6 O at 2.04 to 2.16 Å.", "With self-interaction taken out, the study in r²SCAN traps an electron 0.72 eV from the conduction-band bottom, at a charge of +1. Methods can differ by half an eV or more on such a carrier, even on one structure.", "Another form of this crystal is 4 meV per atom lower, so this one may be unstable to a distortion that this supercell can't hold."], "on_the_method": {"known_error": "This sort of defect wasn't checked systematically, but donors' levels deeper than 0.1 eV were 0.3 eV from measured ones on average, and anion vacancies' 0.5 eV."}}, "run_times": {"this_property": ["Our DFT code, r²SCAN single point (76 atoms, 16 k-points): 23 s on 16 vCPUs (AMD EPYC).", "Our DFT code, HSE06 single point with band energies (76 atoms, 9 k-points, bands at 4 k-points): 12 min on 32 vCPUs (AMD EPYC).", "Our DFT code, r²SCAN single point with band energies (76 atoms, 30 k-points, bands at 4 k-points): 50 s on 16 vCPUs (AMD EPYC).", "Our DFT code, r²SCAN DFPT Γ-point phonons, permittivity and Born charges with their ground state (76 atoms, 16 k-points, further k-points of its own for the field's response): 90 min on 16 vCPUs (AMD EPYC).", "pydefect, finite-size charge corrections, 17 runs: 3 to 9 s each on 4 vCPUs, summing to 77 s.", "Its runs, timed or not, include those on the perfect crystal, and the semilocal search for the defect's structures."]}}